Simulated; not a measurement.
{"formula": "Rb5Br2Cl3", "space_group": "C2/m", "property": "Bader charges", "method": {"name": "r²SCAN+rVV10, with Bader's analysis of the density", "program": "our DFT code", "known_error": "In our tests on over 100 crystals, our DFT code's and VASP's mean charges of an element differed by 0.01 e in the median, and by about 0.3 e at most, in perchlorates, where our DFT code's match a calculation with all the electrons."}, "notes": ["A Bader charge is not an oxidation state: in a salt it's usually smaller, and in an alloy it also counts how the atoms share the space.", "Our own script averages the atoms' charges, and gives any maximum of the density on a bond between two like atoms of a non-metal or metalloid to those atoms.", "The remaining notes are on the crystal's structure and ground state.", "The gap of a halide in r²SCAN+rVV10 is typically 25 to 35% too narrow, by our tests."], "structure": {"cell": {"a": 16.937, "b": 4.552, "c": 12.116, "beta": 126.46}, "sites": [["Rb", "2a", 0, 0, 0], ["Rb", "4i", 0.0952, 0, 0.4135], ["Rb", "4i", 0.2923, 0, 0.195], ["Br", "4i", 0.3302, 0, 0.7308], ["Cl", "2d", 0, 0.5, 0.5], ["Cl", "4i", 0.1145, 0, 0.8734]], "relaxed_in": "r²SCAN+rVV10", "starting_structure": "a calculated one from the Alexandria database"}, "values": {"mean_charges_e": {"Rb": 0.85, "Br": -0.84, "Cl": -0.85}, "mean_basin_volumes_Å3": {"Rb": 29.3, "Br": 49.4, "Cl": 39.6}}, "ground_state": {"method": "r²SCAN+rVV10", "program": "our DFT code", "energy_above_hull_meV_per_atom": 45, "magnetic_order": "none"}, "notes_on_the_results": {"notes": ["The basins leave out 3% of the cell, where the density is under 0.001 electrons per bohr³."]}, "run_times": {"this_property": ["Our DFT code, r²SCAN+rVV10 single point with Bader charges (10 atoms, 120 k-points): 12 s on 16 vCPUs (Intel Xeon)."]}}